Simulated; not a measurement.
{"conductor": "Mo (bcc)", "boundary": "Σ57 (558)[1-10] symmetric tilt boundary", "disorientation_deg": 61.1, "series": ["The resistance of grain boundaries in Mo (bcc): symmetric tilt about [1-10]", "The resistance of the Σ57 (558)[1-10] symmetric tilt boundary in cubic conductors"], "method": "Landauer transmission at zero bias between two semi-infinite perfect crystals, from plane-wave PAW DFT in our DFT code, in r²SCAN, PBEsol and LAK (the meta-GGA of Lebeda, Aschebrock and Kümmel), all on one structure. The junction's potential comes from a slab of 166 atoms, with about 15 Å or more of each crystal, k-points that span 38 Å or more, a Gaussian smearing of 0.1 eV and no search for lower electronic states. The program then solved that slab again with Fermi–Dirac occupations at 300 K, on k-points that it chose for an error of 1% in the resistance (258 inequivalent ones in r²SCAN, where the table of runs counts the first run's). Each crystal's potential comes from a bulk run of its own. The plane waves fade out smoothly around 450 eV in r²SCAN, 300 eV in PBEsol and 570 eV in LAK. The conductance per area, G, is averaged over the electrons' energies at 300 K, with the atoms at rest, and is summed over 291 inequivalent k-points in r²SCAN, which the program refined. With G₁ and G₂ the perfect crystals' ballistic conductances, the specific resistance is 1/G − (1/G₁ + 1/G₂)/2, a formula that takes the arriving electrons' directions to be randomised. 1 fΩ m² is 10⁻¹⁵ Ω m².", "structure_found_by": "The clean boundary is flat, ordered and at 0 K. 1,133 trials on interatomic potentials, ranked by the learned potential PET-MAD, proposed its forms. r²SCAN relaxed the best in a periodic bicrystal, whose boundaries are about 13 Å apart, and this is the lowest that ended soundly, or the simplest that ties with it. It was then set between two perfect crystals at r²SCAN's lattice, which were held at the offset of that bicrystal's grains, and r²SCAN relaxed the 19 Å between them again, in a slab with about 7 Å or more of each.", "tests": "On 15 ordered grain boundaries in 11 conductors, 25 Å of each crystal in the slab changed the resistance by at most 0.5%. Relaxing a region about 10 Å thicker around each of those boundaries changed its resistance by at most 2%. As a second code, SIESTA with TBtrans repeated 200 of our smaller ordered boundaries in PBEsol, on the same structures and by the same formula. Of those, 95 had a guest, and 183 were drawn at random. It gave no result on 2 more. Our DFT code's whole resistance differed from SIESTA's by a median 1.3%, and by at most 20%.", "lab_check": "This method missed its lab check. As a share of what measured polycrystals show for each boundary crossed, which is itself uncertain by up to twofold, the median resistance of clean coincidence boundaries was about 90% in Al, 20% in Cu and 20% in Ni. Against less certain measurements it was about 50% in Au and 80% in Mo. Aluminium's coherent twin resisted 9 times as much as in its one measurement, in each of two programs. Earlier studies by this method missed too, as real boundaries in bulk metals resisted more than the calculated ones.", "doubts": ["Some of these results are doubtful; see the notes after them."], "results": {"r²SCAN": {"specific_resistance_fOhm_m2": 0.699, "conductance_per_fOhm_m2": 0.6527, "perfect_crystal's_ballistic_conductance_per_fOhm_m2": 1.2, "percent_of_channels_reflected": 45.7, "program's_estimate_of_the_k_sum's_error_in_the_conductance_percent": 0.9}, "PBEsol": {"specific_resistance_fOhm_m2": 0.672, "conductance_per_fOhm_m2": 0.6768, "perfect_crystal's_ballistic_conductance_per_fOhm_m2": 1.24, "percent_of_channels_reflected": 45.5, "program's_estimate_of_the_k_sum's_error_in_the_conductance_percent": 0.8}, "LAK": {"specific_resistance_fOhm_m2": 0.731, "conductance_per_fOhm_m2": 0.6258, "perfect_crystal's_ballistic_conductance_per_fOhm_m2": 1.15, "percent_of_channels_reflected": 45.8, "program's_estimate_of_the_k_sum's_error_in_the_conductance_percent": 0.9}}, "range_across_methods_as_percent_of_their_mean": 8.4, "resistivity_that_one_such_boundary_across_a_line_every_10_nm_would_add_uOhm_cm": {"r²SCAN": 6.99, "PBEsol": 6.72, "LAK": 7.31}, "copper_calculated_likewise": {"boundary": "Σ5 (210)[001] symmetric tilt boundary", "specific_resistance_fOhm_m2": {"r²SCAN": 0.142, "PBEsol": 0.14, "LAK": 0.146}, "this_boundary's_over_that": {"r²SCAN": 4.9, "PBEsol": 4.8, "LAK": 5.0}}, "the_boundary": {"about": "In r²SCAN, for the clean boundary in the periodic bicrystal. A bond joins atoms within 3.8 Å. An atom is disturbed if its neighbours lie, as a root mean square, over a tenth of the shortest bond from their places in either grain.", "lattice_constants_A": [3.151, 3.151, 3.151], "energy_J_m2": 1.751, "excess_volume_A3_per_A2": 0.15, "repeat's_area_A2": 53.0, "the_boundary's_plane_is": "no mirror or glide plane", "disturbed_atoms_per_nm2": 28.3, "net_bonds_missing_per_nm2": 7.5, "shortest_distances_A": {"bicrystal": {"Mo–Mo": 2.43}, "bulk": {"Mo–Mo": 2.73}}}, "its_electrons": {"method": "r²SCAN", "percent_reflected_at_0.15_eV_below_the_Fermi_level_at_it_and_0.15_eV_above": [44, 46, 46], "least_and_most_Bader_charge_e": {"between_the_crystals": {"Mo": [-0.19, 0.11]}, "in_the_lower_crystal": {"Mo": 0.01}}}, "structure": {"repeat_in_the_plane_A": [[4.4559, 0.0, 0.0], [2.2279, 11.8939, 0.0]], "lower_crystal": {"fills_the_heights_below_A": 3.64, "vectors_A": [[-4.4559, 0.0, 0.0], [2.2279, -11.8939, 0.0], [0.0, 2.7126, 0.2951]], "atoms_A": [["Mo", 1.114, 0.321, 6.443]]}, "atoms_between_A": [["Mo", 3.342, 11.601, 3.785], ["Mo", 1.114, 2.417, 4.089], ["Mo", 1.114, 5.11, 4.386], ["Mo", 5.57, 7.822, 4.655], ["Mo", 5.57, 10.553, 4.953], ["Mo", 3.342, 1.375, 5.264], ["Mo", 3.342, 4.064, 5.569], ["Mo", 3.342, 6.761, 5.844], ["Mo", 3.342, 9.501, 6.111], ["Mo", 1.114, 0.345, 6.44], ["Mo", 1.114, 3.025, 6.771], ["Mo", 1.114, 5.711, 7.038], ["Mo", 5.57, 8.436, 7.28], ["Mo", 5.57, 11.212, 7.604], ["Mo", 3.342, 2.006, 7.966], ["Mo", 3.342, 4.656, 8.272], ["Mo", 3.342, 7.367, 8.464], ["Mo", 3.342, 10.138, 8.694], ["Mo", 1.114, 1.014, 9.163], ["Mo", 1.114, 3.654, 9.479], ["Mo", 5.57, 6.335, 9.679], ["Mo", 5.57, 9.06, 9.842], ["Mo", 3.342, 0.012, 10.315], ["Mo", 3.342, 2.648, 10.782], ["Mo", 3.342, 5.317, 10.937], ["Mo", 3.342, 7.998, 11.041], ["Mo", 3.342, 10.693, 11.138], ["Mo", 1.114, 1.797, 12.031], ["Mo", 1.114, 4.377, 12.22], ["Mo", 5.57, 7.041, 12.268], ["Mo", 5.57, 9.724, 12.347], ["Mo", 3.342, 11.538, 13.419], ["Mo", 3.342, 8.845, 13.565], ["Mo", 3.342, 6.205, 13.587], ["Mo", 3.342, 3.536, 13.641], ["Mo", 3.342, 0.907, 14.121], ["Mo", 5.57, 10.135, 14.873], ["Mo", 5.57, 7.435, 14.946], ["Mo", 1.114, 4.729, 15.033], ["Mo", 1.114, 2.047, 15.237], ["Mo", 3.342, 11.16, 15.886], ["Mo", 3.342, 8.394, 16.169], ["Mo", 3.342, 5.687, 16.281], ["Mo", 3.342, 3.017, 16.484], ["Mo", 3.342, 0.39, 16.918], ["Mo", 5.57, 9.475, 17.339], ["Mo", 5.57, 6.73, 17.525], ["Mo", 1.114, 4.044, 17.73], ["Mo", 1.114, 1.399, 18.066], ["Mo", 3.342, 10.552, 18.455], ["Mo", 3.342, 7.78, 18.731], ["Mo", 3.342, 5.071, 18.954], ["Mo", 3.342, 2.406, 19.259], ["Mo", 5.57, 11.598, 19.601], ["Mo", 5.57, 8.842, 19.912], ["Mo", 5.57, 6.115, 20.165], ["Mo", 1.114, 3.432, 20.447], ["Mo", 1.114, 0.739, 20.766], ["Mo", 3.342, 9.905, 21.074], ["Mo", 3.342, 7.17, 21.357], ["Mo", 3.342, 4.47, 21.638], ["Mo", 3.342, 1.775, 21.931], ["Mo", 5.57, 10.96, 22.235], ["Mo", 5.57, 8.232, 22.531]], "upper_crystal": {"fills_the_heights_above_A": 22.678, "vectors_A": [[4.4559, 0.0, 0.0], [-2.2279, 11.8939, 0.0], [0.0, -2.7126, 0.2951]], "atoms_A": [["Mo", 5.57, 11.573, 19.58]]}}, "notes_on_the_results": {"doubts": ["In the transmission's longer slab r²SCAN leaves a force of 0.14 eV/Å on a relaxed atom."]}, "run_times": ["r²SCAN relaxation between two leads, in our DFT code (112 atoms): 16 s on one H200.", "r²SCAN transmission in our DFT code (166 atoms): 2,473 s on one H200.", "PBEsol transmission in our DFT code (166 atoms): 411 s on one H200.", "LAK transmission in our DFT code (166 atoms): 4,244 s on one H200."]}